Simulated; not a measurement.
{"formula": "Zr4As3P", "space_group": "P-3m1", "property": "orbital make-up of the electronic states", "method": {"name": "r²SCAN, with Löwdin's projections of the states", "program": "our DFT code", "known_error": "In our tests on 61 crystals, our DFT code and VASP agreed within 0.05 eV on a centre and 1 point on a share nine times in ten, but another choice of orbitals often changes a share by 10 to 60% of itself, and typically moves a centre by 0.1 eV, or by 0.3 for an early metal's d and 0.7 for a metal's p."}, "notes": ["Our DFT code projects the states on free atoms' orbitals, made orthogonal by Löwdin's method, and our own script averages over energy, so counts and shares are approximate.", "A shell's centre is the mean energy of the middle 80% of its filled states, over all its element's atoms, and its marks are the means around their 10% and 90% points. Its count includes its share of the bonds, so a formally empty shell has one too.", "Energies are from the Fermi level, and states are counted down to −17 eV. A shell may have gaps between its marks, so its centre is a mean and needn't be a level. Weight in a distant band can pull a mark far out, and the centre too.", "Densities of states are of both spins, and are converged to about 5%, except beside narrow peaks and in dips. Those at the Fermi level are averaged over about 0.1 eV, so beside a steep edge they take in its tail.", "The rest of the states lies in shells that aren't named, such as most elements' outer s, or in no orbital, as between the atoms. Most metals' empty p shells aren't projected on, so their neighbours' counts and shares take in part of that weight."], "structure": {"cell": {"a": 3.793, "c": 12.826}, "sites": [["Zr", "2d", "1/3", "2/3", 0.1192], ["Zr", "2d", "1/3", "2/3", 0.3905], ["As", "1a", 0, 0, 0], ["As", "2d", "1/3", "2/3", 0.7467], ["P", "1b", 0, 0, 0.5]], "relaxed_in": "r²SCAN", "starting_structure": "a calculated one from the Open Quantum Materials Database"}, "values": {"filled_shells": {"Zr 4d": {"electrons_per_atom": 3.1, "centre_eV": -3.07, "lower_mark_eV": null, "upper_mark_eV": -0.6}, "As 4s": {"electrons_per_atom": 1.5, "centre_eV": -11.57, "lower_mark_eV": -12.4, "upper_mark_eV": -10.3}, "As 4p": {"electrons_per_atom": 3.8, "centre_eV": -3.62, "lower_mark_eV": -5.3, "upper_mark_eV": -2.0}, "P 3p": {"electrons_per_atom": 3.7, "centre_eV": -4.19, "lower_mark_eV": -5.5, "upper_mark_eV": -2.8}}, "states_at_the_fermi_level_per_eV_per_atom": 0.3, "mean_states_per_eV_per_atom_in_ranges_from_the_fermi_level": {"−1.5 to 0 eV": 0.34, "−0.3 to 0 eV": 0.26, "0 to 0.3 eV": 0.3, "0 to 1.5 eV": 0.56}, "shares_at_the_fermi_level_percent": {"Zr 4d": 87, "As 4p": 6, "P 3p": 1, "the rest": 5}, "states_at_the_fermi_level_per_eV_per_atom_of_its_element": {"Zr 4d": 0.52, "As 4s": 0.004, "As 4p": 0.047, "P 3p": 0.033}}, "ground_state": {"method": "r²SCAN", "program": "our DFT code", "energy_above_hull_meV_per_atom": 1, "magnetic_order": "none"}, "notes_on_the_results": {"notes": ["Part of Zr 4d lies far down, among the s bands, which pull its lower mark down to −8.0 eV, so that isn't given as a value.", "Within 1.5 eV of the Fermi level the density of states, per eV and atom and averaged over about 0.1 eV, is highest (0.87) at +1.40 eV. Within 1.5 eV of the Fermi level it is lowest (0.21) at the lower end of that range."]}, "run_times": {"this_property": ["Our DFT code, r²SCAN single point with density of states (8 atoms, 363 k-points, 2,000-point k-mesh for the density of states): 11 s on 16 vCPUs (AMD EPYC)."]}}